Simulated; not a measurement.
{"formula": "Tm4O4(BO3)Cl", "space_group": "P2_1/c", "property": "point defect", "of": {"defect": "Zr on Tm's site", "site": ["Tm", "4e", 0.0722, 0.6169, 0.4067]}, "method": {"name": "HSE06 supercell at one k-point, with the atoms held where r²SCAN left them after a search in PBEsol, and corrected for its size", "program": "VASP 6.6.1, with our DFT code for the band gap and the permittivities, and pydefect 0.10.1 for the correction"}, "notes": ["Where Zr has a partly filled d or f shell, its levels are less sure, since its structures and spins come from semilocal functionals, and a hybrid too can misplace such a shell.", "Each charge's spin was chosen at a k-point that splits degenerate levels, and in PBEsol unless another came close there, so a higher one may be the true one. Only the nearest neighbours are listed, so longer bonds may be left out.", "The remaining notes are on the crystal's structure and ground state.", "Tm is calculated as trivalent, with its 4f electrons held in the core, so their moment and levels are left out. Its PAW file is pslibrary's, regenerated with an added f projector that was set by agreement with VASP.", "Tm's empty 4f level may really lie below the conduction band, and narrow the gap.", "The gap in r²SCAN is usually too narrow, unless a real 4f level lies inside it."], "caution": "Some of these results are doubtful; see the notes after them.", "structure": {"cell": {"a": 8.403, "b": 7.875, "c": 11.953, "beta": 118.92}, "sites": [["Tm", "4e", 0.0677, 0.1403, 0.4184], ["Tm", "4e", 0.0722, 0.6169, 0.4067], ["Tm", "4e", 0.295, 0.1239, 0.7768], ["Tm", "4e", 0.3178, 0.6147, 0.7778], ["B", "4e", 0.3701, 0.1317, 0.0859], ["O", "4e", 0.04, 0.1226, 0.5971], ["O", "4e", 0.0765, 0.6205, 0.5928], ["O", "4e", 0.1809, 0.1176, 0.2825], ["O", "4e", 0.1874, 0.6374, 0.2716], ["O", "4e", 0.2705, 0.1091, 0.9559], ["O", "4e", 0.3869, 0.2072, 0.6334], ["O", "4e", 0.4415, 0.5022, 0.6674], ["Cl", "4e", 0.3802, 0.6552, 0.0293]], "relaxed_in": "r²SCAN", "starting_structure": "a calculated one from the Materials Project"}, "values": {"host_band_gap_eV": 6.53, "stable_charges": [1, 0, -1, -2, -3], "transition_levels": [{"charges": "+1/0", "above_valence_band_eV": 5.3, "below_conduction_band_eV": 1.24}, {"charges": "0/-1", "above_valence_band_eV": 5.71, "below_conduction_band_eV": 0.82}, {"charges": "-1/-2", "above_valence_band_eV": 6.03, "below_conduction_band_eV": 0.5}, {"charges": "-2/-3", "above_valence_band_eV": 6.2, "below_conduction_band_eV": 0.33}]}, "ground_state": {"method": "r²SCAN", "program": "our DFT code", "energy_above_hull_meV_per_atom": 2, "magnetic_order_without_4f_moments": "none"}, "notes_on_the_results": {"notes": ["Charges from +1 to −3 were calculated, in a supercell of 104 atoms whose images lie 11.5 Å apart. There, at one mean-value k-point, away from Γ, VASP relaxed 22 defect structures with PBEsol, and then, with r²SCAN, the best at each charge that the defect held. A relaxation stops, often at its first step in the second functional, once it is predicted to gain under 4 meV more in the first or 8 meV in the second, and that gain is counted. One that runs out of steps may have up to 50 meV left. The size correction (after Kumagai and Oba) uses a static permittivity of 9.2 to 12.7 by axis. Of three sites it is on the one that is lowest at a charge of +1, by 0.26 and 0.28 eV in PBEsol. Its other charges were started only there, and on another site its levels may differ. Of the four sites that Tm has, only three were calculated.", "VASP then ran HSE06 on five of the defect's structures and on the perfect cell, with the atoms held. Those are the states that were stable in r²SCAN or might become so, with any other spin that lay lowest in PBEsol but that neither of the two could hold, and the hybrid hasn't tested any other charge. The valence-band top is the perfect cell's highest level, moved by r²SCAN's step from its k-point to the true top, and the gap of 6.5 eV is HSE06's by our DFT code. The 4f electrons of Tm are held in the core, so any band edge, level or trapping that they would bring is left out.", "As the Fermi level rises through the gap, the defect's charge goes from +1 to 0, then −1, then −2, then −3. (+1/0) lies 5.30 eV above the valence-band top and 1.24 eV below the conduction-band bottom. (0/−1) lies 5.71 eV above the valence-band top and 0.82 eV below the conduction-band bottom. (−1/−2) lies 6.03 eV above the valence-band top and 0.50 eV below the conduction-band bottom. (−2/−3) lies 6.20 eV above the valence-band top and 0.33 eV below the conduction-band bottom.", "Counting from the valence-band top, the study from r²SCAN's energies, in the same gap, has (+1/0) at 5.24 eV; (0/−1) at 5.69 eV; (−1/−2) at 6.01 eV; (−2/−3) at 6.19 eV.", "At a charge of +1, it has 6 O at 2.11 to 2.25 Å and 1 Cl at 2.92 Å, where Tm had 6 O at 2.21 to 2.31 Å and 1 Cl at 2.90 Å. At a charge of 0, with one unpaired electron and 62% of the atoms' spin on one Zr, it has 6 O at 2.16 to 2.27 Å and 1 Cl at 2.96 Å, where Tm had 6 O at 2.21 to 2.31 Å and 1 Cl at 2.90 Å. At a charge of −1, it has 6 O at 2.14 to 2.33 Å, where Tm had 6 O at 2.21 to 2.31 Å and 1 Cl at 2.90 Å (of which 1 Cl is now 3.12 Å away). At a charge of −2, with one unpaired electron and 68% of the atoms' spin on six Tm, it has 6 O at 2.15 to 2.31 Å, where Tm had 6 O at 2.21 to 2.31 Å and 1 Cl at 2.90 Å (of which 1 Cl is now 3.11 Å away). At a charge of −3, it has 6 O at 2.12 to 2.30 Å, where Tm had 6 O at 2.21 to 2.31 Å and 1 Cl at 2.90 Å (of which 1 Cl is now 3.13 Å away).", "In r²SCAN another spin lay about as low at a charge of −1. The hybrid may not have been run with that spin, so such a charge may be more stable than it seems here.", "The charge −2 is stable by only 0.08 eV, which is within this method's error, so it may not be stable at all. In the study in r²SCAN, the last electron at a charge of −1, −2 and −3 is bound hardly more deeply, if at all, than one that traps itself in the perfect crystal, which gains perhaps 0.82 eV with its self-interaction avoided. So it may belong or pass to the host, and those charges may not be stable. HSE06 often makes so wide a gap too narrow, by a few tenths of an eV or, in the widest, by over 2 eV, so levels may lie further from one edge or both than is given, and one just inside the true gap may be missed."], "on_the_method": {"known_error": "Twenty donors' levels were 0.13 eV from measured ones on average, but the eight deeper than 0.1 eV were 0.3 off and the worst 1.2."}}, "run_times": {"this_property": ["Our DFT code, r²SCAN single point (52 atoms, 18 k-points): 16 s on 16 vCPUs (AMD EPYC).", "Our DFT code, HSE06 single point with band energies (52 atoms, 12 k-points, bands at 1 k-point): 3.5 min on 32 vCPUs (AMD EPYC).", "Our DFT code, r²SCAN single point with band energies (52 atoms, 30 k-points, bands at 4 k-points): 17 s on 16 vCPUs (AMD EPYC).", "Our DFT code, r²SCAN DFPT Γ-point phonons, permittivity and Born charges with their ground state (52 atoms, 18 k-points, 32-point k-mesh for the field's response in a reduced basis): 62 min on 16 vCPUs (AMD EPYC).", "pydefect, finite-size charge corrections, 28 runs: 2 to 3 s each on 4 vCPUs, summing to 60 s.", "Its runs, timed or not, include those on the perfect crystal, and the semilocal search for the defect's structures."]}}